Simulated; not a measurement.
{"formula": "La8Sb4Te3", "space_group": "C2/m", "property": "electric field gradients and quadrupole couplings", "method": {"name": "r²SCAN+rVV10", "program": "dft", "known_error": "In our tests on 74 crystals, 83 quadrupole couplings of various elements lay typically 10% from the measured ones, and within 25% four times in five, though small ones can be far off."}, "notes": ["The gradients are for atoms at rest. Vzz is the tensor's principal value of largest size. A coupling is the size of eQVzz/h, for the isotope's tabulated quadrupole moment Q (Stone, IAEA, INDC(NDS)-0833, 2021). A site's number counts its element's sites in the structure's order.", "Spin–orbit coupling is left out, which can move the gradients at and beside Sb and Te. In our tests it moved some heavy elements' by next to nothing, and Bi's in Bi₂Se₃ by over half."], "caution": "Some of these results are doubtful; see the notes after them.", "structure": {"cell": {"a": 12.899, "b": 12.918, "c": 9.121, "beta": 134.84}, "sites": [["La", "4g", 0, 0.2487, 0], ["La", "4h", 0, 0.2527, 0.5], ["La", "4i", 0.2492, 0, 0.4936], ["La", "4i", 0.2528, 0, 0.0041], ["Sb", "2a", 0, 0, 0], ["Sb", "2d", 0, 0.5, 0.5], ["Sb", "4e", 0.25, 0.25, 0], ["Te", "2c", 0, 0, 0.5], ["Te", "4f", 0.25, 0.25, 0.5]], "relaxed_in": "r²SCAN+rVV10", "starting_structure": "a calculated one from the Alexandria database"}, "values": {"sites": {"La1": {"Vzz_1e21_V_per_m2": -6.27, "asymmetry": 0.28, "isotope": "139La", "quadrupole_coupling_size_MHz": 31.2, "highest_NQR_line_MHz": 6.64}, "La2": {"Vzz_1e21_V_per_m2": -4.08, "asymmetry": 0.96, "isotope": "139La", "quadrupole_coupling_size_MHz": 20.3, "highest_NQR_line_MHz": 3.93}, "La3": {"Vzz_1e21_V_per_m2": -3.05, "asymmetry": 0.3, "isotope": "139La", "quadrupole_coupling_size_MHz": 15.2, "highest_NQR_line_MHz": 3.23}, "La4": {"Vzz_1e21_V_per_m2": 5.98, "asymmetry": 0.74, "isotope": "139La", "quadrupole_coupling_size_MHz": 29.8, "highest_NQR_line_MHz": 6.01}, "Sb1": {"Vzz_1e21_V_per_m2": -0.57, "asymmetry": 0.75, "Vzz_axis": "at 43° to its shortest bond (to La)", "isotope": "121Sb", "quadrupole_coupling_size_MHz": 7.51, "highest_NQR_line_MHz": 2.07}, "Sb2": {"Vzz_1e21_V_per_m2": 1.59, "asymmetry": 0.66, "Vzz_axis": "at 35° to its shortest bond (to La)", "isotope": "121Sb", "quadrupole_coupling_size_MHz": 20.9, "highest_NQR_line_MHz": 5.84}, "Sb3": {"Vzz_1e21_V_per_m2": -1.73, "asymmetry": 0.54, "Vzz_axis": "at 36° to its shortest bond (to La)", "isotope": "121Sb", "quadrupole_coupling_size_MHz": 22.7, "highest_NQR_line_MHz": 6.48}, "Te1": {"Vzz_1e21_V_per_m2": -1.82, "asymmetry": 0.81}, "Te2": {"Vzz_1e21_V_per_m2": 2.11, "asymmetry": 0.52}}}, "ground_state": {"method": "r²SCAN+rVV10", "program": "dft", "energy_above_hull_meV_per_atom": 75, "magnetic_order": "none"}, "notes_on_the_results": {"notes": ["At Sb1, a coarser mesh of k-points changes the gradient by 13%.", "At Sb2, a coarser mesh of k-points changes the gradient by 10%.", "By Löwdin's projections, Sb1's p orbital along the axis of Vzz holds 1.27 electrons, and the two across it 1.28 each on average; Sb2's p orbital along the axis of Vzz holds 1.30 electrons, and the two across it 1.29 each on average; Sb3's p orbital along the axis of Vzz holds 1.30 electrons, and the two across it 1.30 each on average. These counts move charge from anions to cations, so they compare only between sites with like neighbours, and to about 0.03 electron. In our tests an imbalance of under 0.2 electron followed the gradient poorly.", "At La1, La2, La3, La4, Te1 and Te2, a coarser mesh of k-points may change the gradient by up to a quarter, or by 0.04 × 10²¹ V/m² where it is small.", "Where the asymmetry is near 1, Vzz's sign and axis say little."]}, "run_times": {"this_property": ["r²SCAN+rVV10 single point with electric field gradients, 2 runs (15 atoms): 36 s (192 k-points) and 57 s (7×7×7 k-mesh) on 16 vCPUs.", "r²SCAN+rVV10 single point (15 atoms, 192 k-points): 53 s on 16 vCPUs (AMD EPYC).", "Together these used 39 vCPU-minutes."]}}